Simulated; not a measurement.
{"subject": "Diffusion of one Co adatom on Ir(111) with a quarter monolayer of Cl", "series": ["Adatoms on Ir(111) with a quarter monolayer of Cl, in which the adatom changes", "Co adatoms on Ir(111), with a quarter monolayer of an adsorbate, in which the adsorbate changes"], "substrate": "The cell has Ir₆₄Cl₄ and one adatom, in 10.83 × 10.83 Å at 60°, and is 23.7 Å high. It was cut from the fcc crystal (a = 3.830 Å in PBEsol), with close-packed rows along x, and its lowest 32 atoms are held. The added element's arrangement is a chosen model, p(2×2) and begun in the fcc hollows, and wasn't compared with others, such as mixed, clustered or misfitted ones. The clean slab was relaxed in each semilocal method, also from one random shake, which found nothing lower by over 0.02 eV. No other reconstruction was tried, whatever the real face does.", "method": {"PBEsol": "Plane-wave PAW in the DFT code, with a cutoff of 420 eV (the middle of a smooth one), 3 × 3 k-points centred on Γ, Gaussian smearing of 0.15 eV extrapolated to zero, and a dipole correction. Spin is collinear, with a free moment. Each site and saddle is converged to 0.03 eV/Å on DFT's own forces, and each saddle's DFT curvature along its path is negative or nearly zero, unless a doubt says otherwise. Forces had an SCF tolerance of 1e-6 eV an atom, which is looser than the default. Each energy had the default, and the program's search for lower electronic states. In a magnetic slab that search keeps the order of the slab's moments.", "r²SCAN+rVV10": "Converged in the same way at its own lattice constant (+0.1%), with a cutoff of 570 eV. PBEsol's points didn't give its barriers, so it had a search of its own, from those paths.", "RPBE": "Converged in the same way at its own lattice constant (+1.5%), with a cutoff of 420 eV. PBEsol's points didn't give its barriers, so it had a search of its own, from those paths.", "search": "The learned potential PET-OMat-S v1.0.0, corrected to this case's 39 PBEsol points, proposed the structures. From 10 unlike places it found 8 sites and traced 9 paths between sites. Exchange with the surface's atoms isn't covered. Every energy here is DFT's, but which sites a saddle joins, and the stability of each point in other directions, rest on that corrected potential.", "left_out": "The energies have no zero-point or thermal part, and no spin–orbit coupling. The cell is neutral, and the surface has no defects but those named."}, "known_errors": ["No measurement on a strained, capped, alloyed or partly covered metal was compared. Against 87 measured barriers on flat faces, mostly of metals, r²SCAN+rVV10's median error is 26% (0.08 eV), more often too high than too low, which misses our mark of 20%. Between cases that share an adatom or a substrate and differ by over 0.1 eV, it has the right order in 169 of 186 pairs, with a mean error of 47% of the mean difference. The measurements have errors too, and those of different laboratories sometimes differ severalfold. On the 67 that all three have, the median errors are 25% in r²SCAN+rVV10, 26% in PBEsol and 19% in RPBE.", "Against 26 measured adsorption energies of metal atoms, nearly all on metals, r²SCAN+rVV10's median error is 26% (0.53 eV; always guessing the measured median gives 15%), and it binds too strongly in 21. That misses our mark of 10%.", "A harder search from other starts, begun on another potential, was made for 24 random cases of this sort. It changed none of 31 barriers by over 0.03 eV, and 2 more had a value in only one of the searches. Rearranged structures are only met by chance, and it met one over 0.1 eV below the usual search's lowest in 1 of those cases. In one its lowest site was 1.6 eV (20%) higher.", "In 15 random cases on flat metals, two more layers with a finer k-mesh and more vacuum changed barriers by a mean of 0.01 eV (2% of their mean size) and at most 0.03 eV, and adsorption energies by a mean of 0.04 eV (1% or less of their mean size) and at most 0.14 eV. In 1 case the larger cell gave no barrier. In one more the two cells' lowest sites were unlike structures, 2.8 eV apart.", "In 11 random cases on flat metals, a wider cell changed barriers by a mean of 0.01 eV (3% of their mean size) and at most 0.07 eV, and adsorption energies by a mean of 0.04 eV (1% of their mean size) and at most 0.11 eV. In one more the two cells' lowest sites were unlike structures, 1.1 eV apart."], "meanings": "An adsorption energy is from the clean slab and the free atom, and is negative where the atom binds. A barrier for hopping is the highest saddle on the lowest route that was found from the adatom's lowest site to a copy of it, less that site's energy. A structure counts as rearranged, and not as a site, if an atom of the slab has left its place, or if the adatom lies over 2 Å below where it would touch the slab from above (by covalent radii). The capping Cl isn't counted in that height, so a site may lie between the caps or under them. At a site the Cl may have moved to the next hollow, but not off the slab.", "doubts": ["Some of these results are doubtful; see the notes after them."], "energies_eV": {"barrier for hopping, in the easiest direction": {"PBEsol": 0.555, "r²SCAN+rVV10": 0.309, "RPBE": 0.292}, "adsorption energy": {"PBEsol": -5.505, "r²SCAN+rVV10": -4.99, "RPBE": -4.482}}, "agreement_between_methods": ["The barrier for hopping spans 0.263 eV among these 3 methods, or 68% of their mean size.", "The adsorption energy spans 1.023 eV among these 3 methods, or 20% of their mean size.", "They agree on the sign of each energy that more than one of them gives."], "rates_per_second": {"about": "At 25, 100, 250 and 400 °C, for crossing one copy of that saddle from the site that its barrier counts from, by transition-state theory with no tunnelling or recrossing. The prefactors haven't been checked against measurements, and an error of 0.1 eV in a barrier changes a rate 49-fold at 25 °C and 5.6-fold at 400 °C.", "hopping, in the easiest direction": {"prefactor": "6.2e12, 7.8e12, 1.1e13, 1.4e13 (assumed to be kT/h, so these rates may be tenfold off or more)", "PBEsol": "2.6e3, 2.5e5, 4.9e7, 9.8e8", "r²SCAN+rVV10": "3.7e7, 5.2e8, 1.1e10, 6.8e10", "RPBE": "7.2e7, 8.9e8, 1.7e10, 9.1e10", "fastest_over_slowest": "2.8e4, 3.6e3, 3.4e2, 93"}}, "routes_in_PBEsol": {"barrier for hopping, in the easiest direction": "Routes of this height span the whole plane. On the corrected potential one of them has 9 moves, of 0.5, 0.3, 0.5, 2.7, 0.5, 0.3, 0.5, 0.7 and 0.7 Å, and advances by (2.7, -4.7) Å. At its highest saddle it is mostly the surface's atoms that move."}, "sites_and_saddles_in_PBEsol": {"lowest site": {"nearest_neighbours_A": "1 Cl at 2.15, 1 Cl at 2.16, 2 Ir at 2.38", "height_over_the_clean_slab's_outermost_atom_A": 0.0, "most_displaced_atom_of_the_slab": "Cl, by 1.82 Å, with its neighbours 1 Co at 2.15, 1 Ir at 2.47 Å", "adatom's_Bader_charge_e": 0.65, "adatom's_Hirshfeld_moment_muB": 1.63, "cell's_moment_muB": 2.23, "change_in_the_work_function_eV": 0.22, "atoms_around_the_adatom_A": "Co 0.00 0.00 0.00; Cl -1.79 -1.02 0.62; Cl 1.79 1.04 0.62; Ir 0.72 -1.23 -1.91; Ir -0.72 1.21 -1.92; Ir 2.04 1.16 -1.82; Ir -2.05 -1.16 -1.83; Ir -0.68 -3.50 -1.91; Ir 0.69 3.53 -1.91; Ir 3.40 -1.17 -1.94; Ir -3.41 1.17 -1.93; Ir 0.68 0.40 -4.08"}, "saddle of the hop": {"energy_over_the_lowest_site_eV": 0.555, "nearest_neighbours_A": "1 Cl at 2.09, 1 Cl at 2.26, 1 Cl at 2.27, 1 Ir at 2.40, 1 Ir at 2.66", "height_over_the_clean_slab's_outermost_atom_A": 0.2, "most_displaced_atom_of_the_slab": "Cl, by 1.95 Å, with its neighbours 1 Co at 2.09 Å", "adatom's_Bader_charge_e": 0.83, "adatom's_Hirshfeld_moment_muB": 2.06, "cell's_moment_muB": 2.79, "change_in_the_work_function_eV": 0.81, "adatom's_rough_share_of_the_motion_along_the_path": 0.14, "atoms_around_the_adatom_A": "Co 0.00 0.00 0.00; Cl 1.54 0.49 1.32; Cl -1.99 1.00 0.34; Cl -0.77 -2.11 0.29; Ir 0.83 0.81 -2.10; Ir -0.58 -1.62 -2.03; Ir -1.96 0.80 -2.03; Ir 2.12 -1.55 -2.13; Ir -0.57 3.12 -2.14; Ir 3.49 0.79 -2.13"}}, "in_the_other_searches": {"r²SCAN+rVV10": {"lowest site": {"nearest_neighbours_A": "1 Cl at 2.21, 1 Cl at 2.22, 2 Ir at 2.44", "size_of_the_adatom's_moment_muB": 2.1}, "saddle of the easiest hop": {"nearest_neighbours_A": "1 Cl at 2.13, 2 Cl at 2.29, 1 Ir at 2.47, 2 Ir at 2.91", "size_of_the_adatom's_moment_muB": 2.31}}, "RPBE": {"lowest site": {"nearest_neighbours_A": "1 Cl at 2.21, 1 Cl at 2.22, 1 Ir at 2.44, 1 Ir at 2.45", "size_of_the_adatom's_moment_muB": 1.91}, "saddle of the easiest hop": {"nearest_neighbours_A": "1 Cl at 2.23, 1 Cl at 2.25, 1 Ir at 2.47, 1 Ir at 2.62, 1 Ir at 2.80", "size_of_the_adatom's_moment_muB": 2.03}}}, "clean_surface": {"work_function_eV": {"PBEsol": 4.87, "r²SCAN+rVV10": 5.05, "RPBE": 4.98}, "largest_Hirshfeld_moment_of_an_atom_muB": {"PBEsol": 0.0, "r²SCAN+rVV10": 0.41, "RPBE": 0.0}}, "free_atom": {"moment_muB": {"PBEsol": 3.0, "r²SCAN+rVV10": 3.0, "RPBE": 3.0}}, "notes_on_the_results": {"doubts": ["The separate search in r²SCAN+rVV10 and RPBE gave a lower barrier for hopping in the easiest direction. Its saddle isn't quite PBEsol's, so the difference may be a missed path's, and not the functional's.", "At the saddle of the hop one Ir–Cl bond has gone from 2.47 to 3.51 Å, with that Cl 2.09 Å from the adatom. So that barrier is of a move that breaks or stretches such a bond, and only the corrected potential says that it's remade afterwards.", "The clean slab is magnetic in r²SCAN+rVV10 (up to 0.41 μB on an atom), but not in PBEsol and RPBE. That magnetism may be an error of the functional, which its values then carry."]}, "run_times": ["r²SCAN+rVV10 relaxation of a bulk metal in the DFT code (1 atoms): 12 s on 8 vCPUs (AMD EPYC).", "r²SCAN+rVV10 relaxation of a clean slab (68 atoms): 1,620 s on 16 vCPUs (AMD EPYC).", "PBEsol relaxation of a bulk metal in the DFT code (1 atoms): 8 s on 8 vCPUs (AMD EPYC).", "PBEsol relaxation of a clean slab, 2 runs (68 atoms): 102 to 340 s each on 16 vCPUs (Intel Xeon).", "search for sites and paths on the learned potential PET-OMat-S v1.0.0 (69 atoms): 451 s on 8 vCPUs (AMD EPYC).", "PBEsol single points that steer the search in the DFT code, 17 runs (69 atoms): 10 to 25 s each on one H100.", "search for sites and paths on the learned potential PET-OMat-S v1.0.0, corrected to the DFT points so far, 18 runs (69 atoms): 132 to 919 s each on 8 vCPUs (AMD EPYC, Intel Xeon).", "PBEsol points that settle a minimum, and its search for lower states, in the DFT code (69 atoms): 33 s on one H100.", "PBEsol points that settle a saddle, and its search for lower states, in the DFT code (69 atoms): 51 s on one H100.", "PBEsol single point of a clean slab, with the search for lower states, in the DFT code (68 atoms): 247 s on 16 vCPUs (AMD EPYC).", "PBEsol states of a free atom in the DFT code (1 atoms): 26 s on 8 vCPUs (AMD EPYC).", "r²SCAN+rVV10 single point of a clean slab, with the search for lower states, in the DFT code (68 atoms): 1,183 s on 16 vCPUs (AMD EPYC).", "r²SCAN+rVV10 states of a free atom in the DFT code (1 atoms): 275 s on 8 vCPUs (AMD EPYC).", "r²SCAN+rVV10 points that settle a minimum, and its search for lower states, in the DFT code, 7 runs (69 atoms): 64 to 162 s each on one H100.", "r²SCAN+rVV10 points that settle a saddle, and its search for lower states, in the DFT code, 7 runs (69 atoms): 91 to 144 s each on one H100.", "r²SCAN+rVV10 single points that steer the search in the DFT code, 14 runs (69 atoms): 22 to 54 s each on one H100.", "RPBE relaxation of a bulk metal in the DFT code (1 atoms): 9 s on 8 vCPUs (AMD EPYC).", "RPBE relaxation of a clean slab, 2 runs (68 atoms): 87 to 258 s each on 16 vCPUs (AMD EPYC, Intel Xeon).", "RPBE single point of a clean slab, with the search for lower states, in the DFT code (68 atoms): 279 s on 16 vCPUs (AMD EPYC).", "RPBE states of a free atom in the DFT code (1 atoms): 30 s on 8 vCPUs (AMD EPYC).", "RPBE points that settle a minimum, and its search for lower states, in the DFT code, 4 runs (69 atoms): 31 to 38 s each on one H100.", "RPBE points that settle a saddle, and its search for lower states, in the DFT code, 10 runs (69 atoms): 29 to 78 s each on one H100.", "RPBE single points that steer the search in the DFT code, 24 runs (69 atoms): 12 to 32 s each on one H100.", "search for sites and paths on the learned potential PET-OMat-S v1.0.0, corrected to the DFT points so far (69 atoms): 234 s on 16 vCPUs (Intel Xeon)."]}